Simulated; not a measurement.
{"formula": "Rb2FeBr4", "space_group": "P-1", "property": "magnetic ordering temperature, exchange couplings and magnons", "method": {"name": "r²SCAN+U+rVV10 (U = 2.5 eV on Fe) fit to collinear orders' energies, with a classical Monte Carlo", "program": "The DFT code and UppASD 6.0.2", "known_error": "On oxides and fluorides with a U it was mostly too low, and came within a quarter of the measured ordering temperature for 7 of 9 in our first test but only 1 of 11 in a second, where it gave 0.1 to 2 times the measured one, and it was far too high for a ferromagnetic iodide."}, "notes": ["The couplings are from the energies of collinear orders, with the relaxed crystal held. 18 runs were made, in cells of up to 56 atoms. The k-meshes have 8 to 18 points.", "The magnons are from linear spin-wave theory without anisotropy.", "The Curie–Weiss temperature is much rougher than an ordering temperature, and can have the wrong sign where couplings compete.", "A coupling's neighbours are the number of such pairs that an atom of its first site has, on average.", "With the same couplings, quantum spins S would have mean-field and Curie–Weiss temperatures (S + 1)/S times as large as these classical ones.", "With a U the couplings and magnons may still be too strong. Classical spins order too low, which can hide that in the temperature.", "The remaining notes are on the crystal's structure and ground state.", "In our tests on five chlorides and bromides, the gap in r²SCAN with a U was up to 1.5 eV too narrow.", "r²SCAN+U+rVV10 can choose the wrong magnetic order, or give one to a crystal that really has none.", "With a U, an order of the d orbitals can distort a crystal far more than it really does."], "structure": {"cell": {"a": 7.102, "b": 7.474, "c": 9.741, "alpha": 89.46, "beta": 69.56, "gamma": 89.68}, "sites": [["Rb", "2i", 0.1952, 0.2448, 0.4629], ["Rb", "2i", 0.2992, 0.2526, 0.9147], ["Fe", "2i", 0.2059, 0.7478, 0.7153], ["Br", "2i", 0.0219, 0.9939, 0.2185], ["Br", "2i", 0.0234, 0.5079, 0.2247], ["Br", "2i", 0.3687, 0.7484, 0.4458], ["Br", "2i", 0.4211, 0.7537, 0.8623]], "relaxed_in": "r²SCAN+U+rVV10 (U = 2.5 eV on Fe)", "starting_structure": "a calculated one from the Alexandria database"}, "values": {"neel_temperature_K": null, "mean_field_temperature_K": 2.6, "curie_weiss_temperature_K": -4.4, "model_keeps_the_order": true, "magnon_bandwidth_meV": 0.43, "fastest_magnon_speed_km_per_s": 0.38, "slowest_magnon_speed_km_per_s": 0.05, "mean_spins_with_what_they_induce_μB": {"Fe": 4.0}, "chief_couplings": [{"pair": "Fe–Fe", "distance_Å": 6.05, "neighbours": 1, "spins": "parallel", "J_meV": -0.02}, {"pair": "Fe–Fe", "distance_Å": 6.07, "neighbours": 1, "spins": "opposed", "J_meV": -0.03}, {"pair": "Fe–Fe", "distance_Å": 6.44, "neighbours": 1, "spins": "parallel", "J_meV": -0.06}, {"pair": "Fe–Fe", "distance_Å": 6.52, "neighbours": 1, "spins": "opposed", "J_meV": -0.09}, {"pair": "Fe–Fe", "distance_Å": 6.96, "neighbours": 1, "spins": "parallel", "J_meV": -0.13}, {"pair": "Fe–Fe", "distance_Å": 6.99, "neighbours": 1, "spins": "opposed", "J_meV": -0.21}, {"pair": "Fe–Fe", "distance_Å": 7.1, "neighbours": 2, "spins": "opposed", "J_meV": -0.02}, {"pair": "Fe–Fe", "distance_Å": 7.47, "neighbours": 2, "spins": "opposed", "J_meV": -0.26}, {"pair": "Fe–Fe", "distance_Å": 8.81, "neighbours": 1, "spins": "opposed", "J_meV": -0.01}, {"pair": "Fe–Fe", "distance_Å": 8.9, "neighbours": 1, "spins": "parallel", "J_meV": -0.02}]}, "ground_state": {"method": "r²SCAN+U+rVV10", "program": "dft", "energy_above_hull_meV_per_atom": 11, "magnetic_order": "antiferromagnetic"}, "notes_on_the_results": {"notes": ["They are fitted to E = −Σ J e·e over pairs of unit vectors, so a positive J favours parallel spins. There are 10 couplings, out to 8.9 Å, which take in those of longer bonds. The fit misses the energies by 0.00 meV per spin, where those energies span 0.91 meV per spin.", "All of one atom's couplings add up to: Fe +0.67 meV. In such a sum each counts as positive where it favours this order. In the model, parallel spins lie 0.90 meV per spin above this order, with the structure held.", "In the model this order is stable against every small turn, so no spiral, canting or other order lies lower.", "In a classical Monte Carlo (UppASD) it orders at 1.1 K, against 2.6 K in mean field. In one direction the order has next to no stiffness, so the Monte Carlo's figure depends much on the shape of the sample that was simulated, and isn't given as a value.", "The remaining notes are on the crystal's structure and ground state.", "The crystal's relaxation began in space group P2_1/m with 14 atoms in the primitive cell, and didn't keep that symmetry."]}, "run_times": {"this_property": ["r²SCAN+U+rVV10 single point, 18 runs (spin-polarised): from 17 s (28 atoms, 18 k-points) to 92 s (56 atoms, 8 k-points) on 16 vCPUs (Intel Xeon), summing to 15 min.", "UppASD, classical Heisenberg Monte Carlo temperature scan with the model's ground state and spin waves (4 spins and 24 couplings per cell, supercells of some thousands of spins): 15 s on 16 vCPUs (AMD EPYC).", "Together these used 4.1 vCPU-hours."]}}